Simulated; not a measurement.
{"property": "hyperfine couplings of a paramagnetic defect, as ESR and ENDOR would see them", "host": "monoclinic HfO₂", "formula": "HfO2", "defect": "F on a site of O next to Y on a site of Hf", "symbol": "F_O–Y_Hf", "charge": 1, "spin_S": "1/2", "lies_on": "site 2 of O's 2 kinds (3 Hf at a mean 2.08 Å in the crystal)", "method": "Every coupling is calculated by DFT, and not measured, in the plane-wave PAW program VASP 6.6.1 (a patched build), with the tensors as in Szász, Hornos, Marsman and Gali (Phys. Rev. B 88, 075202). Each is under its method's name: the screened hybrid HSE06; DD-PBE0, an unscreened hybrid with a share of 1/ε∞ = 0.22 of exact exchange (with ε∞ from r²SCAN in our DFT code); the meta-GGA r²SCAN; or the GGA PBEsol. With less exact exchange a trapped carrier tends to spread further. The cell has 144 sites, on r²SCAN's lattice from our DFT code, with the Γ point alone, a cutoff of 400 eV and the PAW files F, Hf_sv, O and Y_sv. The starting structure and the spin came from an earlier search over sites, shapes and spins, in r²SCAN and HSE06 in our DFT code. HSE06 relaxed it at that spin, aiming at forces under 0.05 eV/Å. Each method was then made self-consistent at that one structure and spin, from HSE06's orbitals. The contact term includes VASP's perturbative term for the core's polarisation at F and O, which VASP finds with a GGA's potential in every method. It leaves out the frozen core's polarisation at Hf and Y. No quadrupole coupling is given for Hf, as the field gradient there depends too much on the PAW file or on spin–orbit coupling. The calculation is scalar-relativistic, with no spin–orbit coupling, and so has no g shift and no orbital term. It has no vibrations either. Nuclear spins, moments and abundances are from EasySpin's table, after Stone (IAEA INDC(NDS)-0658 and 0650).", "lab_check": "For nuclei other than transition-metal guests' own, the method passed its check against 73 measured couplings of 45 centres: HSE06's median error in a coupling's size was 7%, with 65 within 30%. DD-PBE0's was 7%, r²SCAN's 10% and PBEsol's 19%. HSE06's median error in 16 measured quadrupole couplings' sizes was 8%, and 58 of 71 centres had the point group of their source's model. Signs weren't checked, and many of the measured values were read from abstracts or from others' tables. Another 8 measured centres have no finished calculation.", "known_error": "In tests in HSE06 on a few centres, the largest coupling of the atom with the most spin changed by up to 7% in a cell twice as large (5 centres, in SiC, AlN, Si₃N₄ and HfO₂), by up to 3% with a higher cutoff and finer grids (9 centres), and by under 1% when relaxed further (10). In the first two of those tests, weaker couplings changed by up to 11% and 6%. All of those were at the Γ point. For five more centres in smaller cells of InGaZnO₄, In₂O₃ and ZnO, three of them at a mean-value point, the higher cutoff and finer grids changed none by over 4%. In narrower gaps the spin reaches further, and the errors are larger: for Se⁺ in Si, in PBEsol, 512 sites on a mesh changed the nearest Si's coupling by about 20%, and a weaker one by over a factor of two. Each PAW file was tested on a few small radicals or free ions, against all-electron X2C in PySCF in the same functional, with the coupling's operator by our own code. Each isotope below has VASP's error in a for the worst test with s-like spin, and for the worst with pure p or d spin, whose a comes from polarisation alone, where there was such a test. Those errors are percentages of the all-electron HSE06 value, and a positive one lies on the side away from zero. With p or d spin, much of r²SCAN's and PBEsol's difference from HSE06 in a is this error in the core's treatment, so b and the atoms' spins compare the functionals more fairly. The field gradients weren't tested in that way. Quadrupole couplings of B, Zn, Ga, Ge and In may be somewhat off. Searching 61 defects again, with three times the random moves, found a lower state at 7 of their 183 stable charges (4%).", "definitions": "Couplings are for H = S·A·I, with the state's whole spin S, and include the sign of the isotope's magnetic moment. The isotropic part a is the contact term. The axial part b is half of the dipolar principal value of largest size, so an axial tensor has a + 2b along its axis and a − b across it. At g = 2, 28.0 MHz splits a line by 1 mT. Vzz is the electric field gradient's principal value of largest size, and η is |Vxx − Vyy|/|Vzz|. In the methods other than HSE06, b and Vzz are from the principal values whose axes lie nearest to HSE06's. An atom's spin is the net spin, in electrons, of all the space that is nearer to it than to any other atom, so a vacancy's is shared among its neighbours. The parts by angular momentum are those within its PAW sphere, which misses much of a diffuse orbital and can take in some of a neighbour's. Places are in Å from the defect's middle. They and the axes are in the Cartesian frame of the primitive cell below. A small v is a vacancy.", "structure_in_HSE06": {"in_words": "One F lies on a 3-fold site of O, with 2 Hf at 2.11 to 2.26 Å, 1 Y at 2.23 Å and 3 O at 2.49 to 2.72 Å. One Y lies on a 7-fold site of Hf, with 6 O at 2.15 to 2.40 Å and 1 F at 2.23 Å. Those two atoms are 2.23 Å apart.", "atoms_as_element_x_y_z_spin": ["F 0.64 0.85 -0.33 0.00", "Y -0.64 -0.85 0.33 0.00", "Hf 2.43 1.93 -0.08 0.00", "O 1.25 -1.82 0.70 0.01", "O -1.33 -2.29 -1.14 0.00", "O -1.75 -2.33 1.59 0.00", "Hf -0.20 1.49 -2.34 0.00", "O -2.17 0.43 1.43 0.01", "O -1.69 0.36 -1.33 0.00", "O 0.28 0.06 2.35 0.75", "O 1.56 2.50 -1.95 0.00", "O 1.14 3.35 0.63 0.00", "O 0.99 -0.07 -2.93 0.00", "O 2.95 0.41 1.33 0.01", "O -1.22 2.97 -1.06 0.00", "O 3.37 0.33 -1.28 0.00"]}, "spin_on_all_atoms_by_element": {"HSE06": {"F": 0.0, "Hf": -0.04, "O": 1.03, "Y": 0.0}, "DD-PBE0": {"F": 0.0, "Hf": -0.04, "O": 1.03, "Y": 0.0}, "r²SCAN": {"F": 0.0, "Hf": -0.04, "O": 1.04, "Y": 0.0}, "PBEsol": {"F": 0.0, "Hf": -0.04, "O": 1.04, "Y": 0.0}}, "isotopes": {"¹⁹F": {"I": "1/2", "γ/2π_MHz/T": 40.078, "natural_abundance_percent": 100.0, "tests_on_radicals": {"with s-like spin": {"all_electron_a_in_HSE06_MHz": 999, "VASP's_error_percent": {"HSE06": -1, "r²SCAN": 7, "PBEsol": 0}}, "with pure p spin": {"all_electron_a_in_HSE06_MHz": 153, "VASP's_error_percent": {"HSE06": 32, "r²SCAN": 205, "PBEsol": 59}}, "VASP's_error_in_b_in_HSE06_percent": 1}}, "⁸⁹Y": {"I": "1/2", "γ/2π_MHz/T": -2.095, "natural_abundance_percent": 100.0, "tests_on_radicals": {"with pure d spin": "none", "with s-like spin": {"all_electron_a_in_HSE06_MHz": -782, "VASP's_error_percent": {"HSE06": 3, "r²SCAN": 4, "PBEsol": 3}}, "VASP's_error_in_b_in_HSE06_percent": 8}}, "¹⁷O": {"I": "5/2", "γ/2π_MHz/T": -5.774, "Q_barn": -0.0256, "natural_abundance_percent": 0.038, "tests_on_radicals": {"with s-like spin": {"all_electron_a_in_HSE06_MHz": -275, "VASP's_error_percent": {"HSE06": 3, "r²SCAN": 15, "PBEsol": 6}}, "with pure p spin": {"all_electron_a_in_HSE06_MHz": -58.8, "VASP's_error_percent": {"HSE06": 5, "r²SCAN": 69, "PBEsol": 19}}, "VASP's_error_in_b_in_HSE06_percent": 2}}, "¹⁷⁷Hf": {"I": "7/2", "γ/2π_MHz/T": 1.728, "Q_barn": 3.37, "natural_abundance_percent": 18.6, "tests_on_radicals": {"with pure d spin": "none", "with s-like spin": {"all_electron_a_in_HSE06_MHz": 511, "VASP's_error_percent": {"HSE06": 10, "r²SCAN": 10, "PBEsol": 12}}, "VASP's_error_in_b_in_HSE06_percent": -7}}}, "about_the_shells": "No symmetry was imposed on the runs. The approximate point group has those of the crystal's operations that keep the nearby atoms within 0.07 Å (0.2 Å in a flexible network, if its bonds match), and the main spins and their couplings within 15%, in HSE06 or on a mesh if one was run. Spins and tensors are averaged over it, since the supercell and its k-point often have less symmetry than the defect. Where they split like nuclei by more than that, the group found is too low. A shell is the nuclei of one element that lie about as far from the defect's middle and whose principal values match within about 5% of the largest, by symmetry or by chance. Its values are their mean, and its place, neighbours and axis are those of one of them. Only the defect's own atoms, those with the most spin and the most strongly coupled are given, and none that lies nearly as close to the defect's image in the next cell. The values are for one frozen structure, whose spin can be gathered on fewer atoms than ESR finds. A real centre that hops or tunnels between like distortions shows their average, and one on another of the host's sites may differ.", "approximate_point_group": "C1", "shells": [{"nucleus": "¹⁹F", "count": 1, "role": "the defect's own", "place_Å": "0.64 0.85 -0.33", "from_the_nearest_atom_with_the_most_spin_Å": 2.82, "neighbours": "2 Hf at 2.11 to 2.26 Å and 1 Y at 2.23 Å", "spin_on_each_atom": {"HSE06": 0.001, "DD-PBE0": 0.001, "r²SCAN": 0.001, "PBEsol": 0.002}, "spin_in_its_sphere_in_HSE06": {"p": 0.001}, "isotropic_a_MHz": {"HSE06": 0.79, "DD-PBE0": 0.69, "r²SCAN": 0.56, "PBEsol": 1.31}, "core's_part_of_a_in_HSE06_MHz": -1.7, "axial_b_MHz": {"HSE06": 4.64, "DD-PBE0": 4.6, "r²SCAN": 4.51, "PBEsol": 4.78}, "principal_values_in_HSE06_MHz": [10.1, -4.01, -3.69], "axis_of_b_in_HSE06": "-0.26 -0.12 0.96"}, {"nucleus": "⁸⁹Y", "count": 1, "role": "the defect's own", "place_Å": "-0.64 -0.85 0.33", "from_the_nearest_atom_with_the_most_spin_Å": 2.4, "neighbours": "6 O at 2.15 to 2.40 Å and 1 F at 2.23 Å", "spin_on_each_atom": {"HSE06": 0.001, "DD-PBE0": 0.001, "r²SCAN": 0.0, "PBEsol": 0.0}, "spin_in_its_sphere_in_HSE06": {"p": 0.002, "d": -0.001, "f": 0.001}, "isotropic_a_MHz": {"HSE06": 1.05, "DD-PBE0": 1.05, "r²SCAN": 1.32, "PBEsol": 0.98}, "axial_b_MHz": {"HSE06": -1.06, "DD-PBE0": -1.06, "r²SCAN": -0.91, "PBEsol": -0.51}, "principal_values_in_HSE06_MHz": [2.16, 2.07, -1.08], "axis_of_b_in_HSE06": "0.35 0.14 0.93"}, {"nucleus": "¹⁷O", "count": 1, "role": "the one with the most spin in HSE06", "place_Å": "0.28 0.06 2.35", "neighbours": "2 Hf at 2.13 to 2.15 Å and 1 Y at 2.40 Å", "spin_on_each_atom": {"HSE06": 0.748, "DD-PBE0": 0.727, "r²SCAN": 0.616, "PBEsol": 0.454}, "spin_in_its_sphere_in_HSE06": {"s": 0.011, "p": 0.604}, "isotropic_a_MHz": {"HSE06": -47.1, "DD-PBE0": -43.9, "r²SCAN": -76.6, "PBEsol": -19.2}, "core's_part_of_a_in_HSE06_MHz": 95.3, "axial_b_MHz": {"HSE06": -112, "DD-PBE0": -109, "r²SCAN": -93.4, "PBEsol": -66.4}, "principal_values_in_HSE06_MHz": [-271, 65.3, 64.8], "axis_of_b_in_HSE06": "0.58 0.81 -0.05", "quadrupole_coupling_eQVzz/h_MHz": {"HSE06": -13.4, "DD-PBE0": -13.0, "r²SCAN": -10.8, "PBEsol": -7.39}, "η_in_HSE06": 0.28}, {"nucleus": "¹⁷O", "count": 1, "place_Å": "0.70 2.40 3.18", "from_the_nearest_atom_with_the_most_spin_Å": 2.51, "neighbours": "3 Hf at 2.06 to 2.17 Å", "spin_on_each_atom": {"HSE06": 0.176, "DD-PBE0": 0.187, "r²SCAN": 0.204, "PBEsol": 0.19}, "spin_in_its_sphere_in_HSE06": {"s": 0.005, "p": 0.154}, "isotropic_a_MHz": {"HSE06": -29.4, "DD-PBE0": -28.3, "r²SCAN": -37.2, "PBEsol": -17.5}, "core's_part_of_a_in_HSE06_MHz": 24.9, "axial_b_MHz": {"HSE06": -29.2, "DD-PBE0": -30.7, "r²SCAN": -32.9, "PBEsol": -29.1}, "principal_values_in_HSE06_MHz": [-87.7, -0.21, -0.13], "axis_of_b_in_HSE06": "-0.16 0.85 0.50", "quadrupole_coupling_eQVzz/h_MHz": {"HSE06": -2.83, "DD-PBE0": -3.03, "r²SCAN": -3.27, "PBEsol": -2.82}, "η_in_HSE06": 0.38}, {"nucleus": "¹⁷⁷Hf", "count": 1, "place_Å": "-1.15 1.49 3.02", "from_the_nearest_atom_with_the_most_spin_Å": 2.13, "neighbours": "7 O at 2.06 to 2.18 Å", "spin_on_each_atom": {"HSE06": -0.019, "DD-PBE0": -0.019, "r²SCAN": -0.018, "PBEsol": -0.013}, "spin_in_its_sphere_in_HSE06": {"s": -0.001, "p": -0.001, "d": -0.019}, "isotropic_a_MHz": {"HSE06": -20.8, "DD-PBE0": -20.3, "r²SCAN": -19.5, "PBEsol": -14.3}, "axial_b_MHz": {"HSE06": 0.84, "DD-PBE0": 0.82, "r²SCAN": 0.73, "PBEsol": 0.45}, "principal_values_in_HSE06_MHz": [-22.0, -21.1, -19.1], "axis_of_b_in_HSE06": "0.39 -0.13 0.91"}, {"nucleus": "¹⁷O", "count": 1, "place_Å": "0.66 -2.59 3.26", "from_the_nearest_atom_with_the_most_spin_Å": 2.83, "neighbours": "3 Hf at 2.04 to 2.16 Å", "spin_on_each_atom": {"HSE06": 0.038, "DD-PBE0": 0.04, "r²SCAN": 0.053, "PBEsol": 0.06}, "spin_in_its_sphere_in_HSE06": {"s": 0.001, "p": 0.034}, "isotropic_a_MHz": {"HSE06": -6.34, "DD-PBE0": -6.07, "r²SCAN": -8.92, "PBEsol": -4.15}, "core's_part_of_a_in_HSE06_MHz": 5.57, "axial_b_MHz": {"HSE06": -6.71, "DD-PBE0": -7.03, "r²SCAN": -8.92, "PBEsol": -9.43}, "principal_values_in_HSE06_MHz": [-19.8, 0.51, 0.23], "axis_of_b_in_HSE06": "-0.44 0.90 -0.05", "quadrupole_coupling_eQVzz/h_MHz": {"HSE06": -1.08, "DD-PBE0": -1.08, "r²SCAN": -1.08, "PBEsol": -0.98}, "η_in_HSE06": 0.93}, {"nucleus": "¹⁷⁷Hf", "count": 1, "place_Å": "2.00 -1.22 2.55", "from_the_nearest_atom_with_the_most_spin_Å": 2.15, "neighbours": "7 O at 2.04 to 2.24 Å", "spin_on_each_atom": {"HSE06": -0.012, "DD-PBE0": -0.012, "r²SCAN": -0.012, "PBEsol": -0.009}, "spin_in_its_sphere_in_HSE06": {"p": -0.001, "d": -0.012}, "isotropic_a_MHz": {"HSE06": -17.0, "DD-PBE0": -16.5, "r²SCAN": -15.8, "PBEsol": -11.4}, "axial_b_MHz": {"HSE06": -0.73, "DD-PBE0": -0.7, "r²SCAN": -0.66, "PBEsol": -0.45}, "principal_values_in_HSE06_MHz": [-18.5, -16.7, -16.0], "axis_of_b_in_HSE06": "0.79 -0.62 -0.05"}, {"nucleus": "¹⁷⁷Hf", "count": 1, "place_Å": "1.42 1.83 5.14", "from_the_nearest_atom_with_the_most_spin_Å": 3.49, "neighbours": "7 O at 2.04 to 2.25 Å", "spin_on_each_atom": {"HSE06": -0.003, "DD-PBE0": -0.003, "r²SCAN": -0.004, "PBEsol": -0.004}, "spin_in_its_sphere_in_HSE06": {"d": -0.003}, "isotropic_a_MHz": {"HSE06": -4.16, "DD-PBE0": -4.32, "r²SCAN": -5.54, "PBEsol": -5.22}, "axial_b_MHz": {"HSE06": -0.07, "DD-PBE0": -0.06, "r²SCAN": -0.06, "PBEsol": 0.09}, "principal_values_in_HSE06_MHz": [-4.29, -4.14, -4.03]}], "agreement_between_methods": {"about": "Each is against HSE06. The overlap is 1 − Σ|s − s′|/Σ(|s| + |s′|) over all atoms, and is 1 where their spins are the same. The counts and the mean are over the shells above that have a principal value of 5 MHz or more in HSE06, and the mean is of the changes' sizes, in the principal value whose axis lies nearest to that of HSE06's largest. DD-PBE0 has nearly HSE06's share of exact exchange in this host, so their agreement is little test.", "DD-PBE0": {"overlap_of_the_atoms'_spins": 0.98, "shells_with_the_same_sign_of_a": "6 of 6", "same_strongest_shell": true, "mean_change_in_the_largest_principal_value_percent": 2}, "r²SCAN": {"overlap_of_the_atoms'_spins": 0.87, "shells_with_the_same_sign_of_a": "6 of 6", "same_strongest_shell": true, "mean_change_in_the_largest_principal_value_percent": 13}, "PBEsol": {"overlap_of_the_atoms'_spins": 0.71, "shells_with_the_same_sign_of_a": "6 of 6", "same_strongest_shell": true, "mean_change_in_the_largest_principal_value_percent": 25}}, "host_crystal": {"space_group": "P2_1/c", "primitive_cell_Å": ["5.1136 0.0000 -0.0068", "0.0000 5.1816 0.0000", "-0.8647 0.0000 5.2237"], "supercell_matrix": [[-1, 2, -1], [1, 2, 1], [2, -1, -1]], "nearest_image_Å": 12.4}, "run_times": ["a rough start in PBEsol or PBEsol+U, an HSE06 relaxation, and the couplings in HSE06 and then in the three other methods, in VASP (144 atoms): 6,381 s on 16 vCPUs (Intel Xeon)."]}